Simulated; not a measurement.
{"formula": "TaRhAu", "space_group": "Imm2", "property": "relaxed structure and formation energy", "method": {"name": "r²SCAN", "program": "our DFT code", "known_error": "On alloys and other crystals with few anions or none in our tests, it missed measured formation enthalpies by 0.05 eV per atom and volumes by 1.5% on average. Its competing phases and elements may have used one too. Put on one zero, their energies agreed within 0.13 meV per atom in nine of ten, but about one magnetic run in fifty ended in another state."}, "notes": ["A learned potential took the relaxation's first steps, and DFT finished it. No distortion of lower symmetry was looked for, except any that an order of spins or orbitals brings, so the crystal may be unstable against one.", "The values with spin–orbit coupling rest on a further run, with no atom moved. All the others leave it out. In our tests on six compounds, our DFT code and VASP differed by 0.01 eV per atom on average in the coupling's effect on the formation energy.", "The hull is built from a list of measured and predicted phases of these elements, in the same method. Most of those were relaxed by a learned potential and then loosely by DFT, which in a few left the potential's cell as it was.", "In our tests the cohesive energies of 22 transition metals missed by 0.4 eV per atom on average, and a compound carries its elements' errors in proportion.", "The states at the Fermi level are averaged over about 0.1 eV.", "The formation energy is relative to bcc Ta, fcc Rh and fcc Au."], "values": {"formation_energy_eV_per_atom": -0.397, "energy_above_hull_meV_per_atom": 0, "cohesive_energy_eV_per_atom": 6.0, "band_gap_eV": 0.0, "states_at_fermi_level_per_eV_per_atom": 0.41, "unenhanced_sommerfeld_coefficient_mJ_per_K2_per_mol_of_atoms": 0.97, "density_g_per_cm3": 16.43, "volume_Å3_per_atom": 16.19, "magnetic_order": "none", "formation_energy_with_spin_orbit_eV_per_atom": -0.422, "band_gap_with_spin_orbit_eV": 0.0, "states_at_fermi_level_with_spin_orbit_per_eV_per_atom": 0.4, "dimensions_of_bonding": 3, "is_polar": true, "nearest_neighbours_Å": {"Ta–Rh": 2.7, "Rh–Au": 2.77}, "neighbours": {"Ta": "5 Rh (4 at 2.70 and 1 at 3.05 Å), 5 Au (1 at 2.79 and 4 at 2.83 Å) and 2 Ta at 3.15 Å", "Rh": "5 Ta (4 at 2.70 and 1 at 3.05 Å), 5 Au (1 at 2.77 and 4 at 2.84 Å) and 2 Rh at 3.15 Å", "Au": "5 Rh (1 at 2.77 and 4 at 2.84 Å), 5 Ta (1 at 2.79 and 4 at 2.83 Å) and 2 Au at 3.15 Å"}, "lowest_mixture_of_other_formulas": [{"formula": "TaRh2", "space_group": "I4_1/amd", "share_of_atoms": 0.5, "formation_energy_eV_per_atom": -0.633, "structure_is_from": "our own calculations"}, {"formula": "TaAu4", "space_group": "I4/mmm", "share_of_atoms": 0.333, "formation_energy_eV_per_atom": -0.062, "structure_is_from": "Alexandria"}, {"formula": "Ta3Au2", "space_group": "I4/mmm", "share_of_atoms": 0.167, "formation_energy_eV_per_atom": -0.172, "structure_is_by_analogy": true}], "energy_above_that_mixture_meV_per_atom": -32}, "structure": {"cell": {"a": 3.147, "b": 3.586, "c": 8.61}, "sites": [["Ta", "2a", 0, 0, 0], ["Rh", "2a", 0, 0, 0.354], ["Au", "2a", 0, 0, 0.676]], "relaxed_in": "r²SCAN", "before_relaxation": {"source": "a calculated one from the Alexandria database", "space_group": "Imm2", "cell": {"a": 3.043, "b": 3.745, "c": 8.68}, "sites": [["Ta", "2a", 0, 0, 0], ["Rh", "2a", 0, 0, 0.3496], ["Au", "2a", 0, 0, 0.674]]}}, "notes_on_the_results": {"notes": ["Another structure of this formula, one from Alexandria in space group I4mm, lies 2 meV per atom above the crystal, which counts as a tie, and has nearly the same volume.", "No lower state came from starting with parallel or opposed spins."]}, "run_times": {"relaxation_and_ground_state": ["The learned potential PET-MAD, first guess at the structure, which DFT may not use (3 atoms): 13 s on 4 vCPUs (AMD EPYC).", "Our DFT code, r²SCAN single point, 11 runs: from 8 s (3 atoms, 640 k-points, light settings) to 31 s (6 atoms, 400 k-points, spin-polarised, light settings) on 4 vCPUs (AMD EPYC), summing to 2.9 min.", "Our DFT code, r²SCAN relaxation (3 atoms, 960 k-points, 6 steps): 18 s on 4 vCPUs (AMD EPYC).", "Our DFT code, r²SCAN relaxation (3 atoms, 4,608 k-points, 9 steps): 28 s on 16 vCPUs (AMD EPYC).", "Our DFT code, r²SCAN single point with band energies (3 atoms, 960 k-points, bands at 711 k-points): 21 s on 4 vCPUs (AMD EPYC).", "Our DFT code, r²SCAN single point with density of states (3 atoms, 3,087 k-points): 25 s on 4 vCPUs (AMD EPYC).", "Our DFT code, r²SCAN+SOC single point with density of states (3 atoms, 3,087 k-points): 28 s on 16 vCPUs (AMD EPYC).", "Together these used 32 vCPU-minutes."]}}